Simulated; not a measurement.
{"formula": "Rb3AlP2", "space_group": "Ibam", "property": "Bader charges", "method": {"name": "r²SCAN+rVV10, with Bader's analysis of the density", "program": "our DFT code", "known_error": "In our tests on over 100 crystals, our DFT code's and VASP's mean charges of an element differed by 0.01 e in the median, and by about 0.3 e at most, in perchlorates, where our DFT code's match a calculation with all the electrons."}, "notes": ["A Bader charge is not an oxidation state: in a salt it's usually smaller, and in an alloy it also counts how the atoms share the space.", "Our own script averages the atoms' charges, and gives any maximum of the density on a bond between two like atoms of a non-metal or metalloid to those atoms."], "caution": "The crystal's structure or ground state is in some doubt; see the notes after the results.", "values": {"mean_charges_e": {"Rb": 0.72, "Al": 2.05, "P": -2.11}, "mean_basin_volumes_Å3": {"Rb": 30.5, "Al": 7.1, "P": 44.1}}, "structure": {"cell": {"a": 7.895, "b": 14.56, "c": 6.522}, "sites": [["Rb", "4a", 0, 0, 0.25], ["Rb", "8j", 0.2143, 0.3202, 0], ["Al", "4b", 0.5, 0, 0.25], ["P", "8j", 0.1677, 0.5866, 0]], "relaxed_in": "r²SCAN+rVV10", "starting_structure": "a calculated one, made by putting other elements into a structure from the Materials Project or the Crystallography Open Database and relaxing it with the learned potential PET-OMat"}, "ground_state": {"method": "r²SCAN+rVV10", "program": "our DFT code", "energy_above_hull_meV_per_atom": 12, "magnetic_order": "none"}, "notes_on_the_results": {"notes": ["The remaining notes are on the crystal's structure and ground state.", "At its size, the gap in r²SCAN+rVV10 is typically 20 to 40% too narrow, by our tests, and can be under half the real one."]}, "run_times": {"this_property": ["Our DFT code, r²SCAN+rVV10 single point with Bader charges (12 atoms, 120 k-points): 41 s on 4 vCPUs (Intel Xeon)."]}}